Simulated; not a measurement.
{"formula": "Cs4PuF10", "space_group": "I4/m", "property": "magnetic ground state among collinear orders", "method": {"name": "r²SCAN", "program": "dft", "known_error": "On compounds of Ce, Yb and the actinides in our tests, it told rightly whether a magnet has a net moment or is an antiferromagnet in 29 of 41, and gave moments to 30 of 43 that have no magnetic order."}, "notes": ["The moments are spins alone, and a site's is that within a sphere whose radius is about 0.4 of its atom's shortest bond.", "A label such as F1 counts that element's sites, in the structure's order.", "The values with spin–orbit coupling rest on a further run, with no atom moved and the spins started along c. All the others leave it out. A small change in an actinide's spin doesn't show that the coupling matters little.", "The polarisation is averaged over about 0.1 eV.", "A partly filled 5f shell has several states in r²SCAN, and a calculation can end in one that is up to 0.1 eV per atom above the lowest, with another gap and another ranking of the magnetic orders.", "The moments on plutonium are the spins alone, without the orbital moment, which opposes the spin and is usually as large or larger. The real moments on plutonium, and their order, may be quite different, or they may vanish.", "r²SCAN can give a metal moments that are too large, or that the real one lacks, and can choose the wrong order."], "caution": "Some of these results are doubtful; see the notes after them.", "structure": {"cell": {"a": 10.4, "c": 6.385}, "sites": [["Cs", "8h", 0.2064, 0.3914, 0], ["Pu", "2a", 0, 0, 0], ["F", "4d", 0, 0.5, 0.25], ["F", "16i", 0.0728, 0.153, 0.1938]], "relaxed_in": "r²SCAN", "starting_structure": "a calculated one from the Alexandria database"}, "values": {"magnetic_order": "ferromagnetic", "kind_of_order_is_decided_in_this_method": false, "net_moment_μB_per_formula_unit": 2.0, "magnetisation_T": 0.068, "site_moments_μB": {"Pu": 2.47, "F1": -0.29}, "spin_polarisation_at_fermi_level_percent": 100, "whole_band_gap_of_the_insulating_spin_eV": 3.1, "with_spin_orbit": {"sizes_of_spin_moments_μB": {"Pu": 2.29, "F": {"from": 0.02, "to": 0.28}}, "net_spin_moment_μB_per_formula_unit": 1.87}, "without_it_on_the_same_k_points": {"sizes_of_spin_moments_μB": {"Pu": 2.47, "F": {"from": 0.02, "to": 0.29}}, "net_spin_moment_μB_per_formula_unit": 2.0}, "list_of_orders": [{"order": "parallel spins", "energy_meV_per_magnetic_atom": 0}, {"order": "spins opposed in all of the Pu–Pu pairs at 6.38 Å and half at 8.02 Å", "energy_meV_per_magnetic_atom": 1.7}, {"order": "spins opposed in none of the Pu–Pu pairs at 6.38 Å and half at 8.02 Å", "energy_meV_per_magnetic_atom": 2.0}, {"order": "spins opposed in none of the Pu–Pu pairs at 6.38 Å and all at 8.02 Å", "energy_meV_per_magnetic_atom": 2.1}]}, "ground_state": {"method": "r²SCAN", "program": "dft", "energy_above_hull_meV_per_atom": 41}, "notes_on_the_results": {"notes": ["By their coarse meshes of k-points, the list's energies can be several meV off.", "The magnetic order is undecided, since the lowest states are too close to rank with confidence. One of them has a net moment of 0.6 μB per formula unit, and the values are for another.", "This is the lowest state found from seven collinear starts. The list's distances and energies, per Pu, are from rougher runs with fewer k-points, on the structure relaxed from parallel spins. With the full k-points, and relaxed only where that promised a gain, the best other state lies 2.3 meV per Pu higher. The list leaves out the state without moments, which lies at +2058.", "The ground state's Fermi level lies about 0.1 eV below a gap of about 1.2 eV, with 1 hole between them for every 15 atoms. It is a half-metal, with its gap in the minority spin. r²SCAN puts the filled 5f levels of plutonium too high and the empty ones too low, which can close a gap, and then makes its magnetic order and spin polarisation unreliable. Such salts are usually insulators, so the real crystal may well have a gap."]}}